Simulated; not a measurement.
{"material": "amorphous SiO₂/largely crystalline HfO₂ with an oxide layer of 75% Ti and 25% Sn", "family": "dipole layers between amorphous silica and largely crystalline hafnia", "design": {"dopant": "Sn", "codopant": "Ti", "share": 75}, "added_cations_1e14_per_cm2": {"Sn": 1.81, "Ti": 5.44}, "method": "Learned potentials made this structure. NEP89 quenched the two films, and PET-MAD relaxed them, and then, with every mass set to 25 u, melted the middle of the stack at 5000 K, held it at 3200 K for 4.5 ps, cooled it to 1400 K in 9 ps and then to 100 K, and relaxed it. r²SCAN at 500 eV (PAW, Γ point, dipole correction) then relaxed it for up to 12 steps, towards 0.12 eV/Å. Atoms tagged 0 stayed where the potentials put them, and those tagged 2 moved as one body. The undoped stacks' and crystalline oxides' values were calculated beforehand in the DFT code, with the same PAW files. A threshold shift is the vacuum step of a blank, which is the same stack with a layer of HfO₂, less this stack's.", "check_against_measurements": "This method missed its check: for six elements, differences between mean shifts were 0.32 V off, where 0.25 was allowed and predicting no change gives 0.44. That supports a large change's direction, and not its size. The other quantities are unchecked. No measured shift was compared for Sn. Measured with Ti alone, in other stacks: about +0.25 V for 1 nm of its oxide (Maeng et al., Applied Physics Letters 96, 082905, 2010).", "limits": "There is no silicon channel, gate metal or fixed charge, and the layer was put at the interface by hand. The potentials have no explicit long-range electrostatics. PET-MAD's energies favour large dipoles more than r²SCAN's do, so it probably exaggerates differences between layers. The slab's free faces can set its gap. The melt's height is fixed by an assumed volume for each oxide, which the added thickness mostly repeats.", "note": "This is one small glass. Its step scatters from glass to glass by 0.6 to 1.2 V, depending on the layer, so only the mean of many is a prediction. A state's shares are as the DFT code divides it among the atoms, and another division would give other shares.", "zero_of_the_shifts": "The blank only adds HfO₂ to HfO₂, which should shift nothing, yet its vacuum step lies 0.26 ± 0.05 V from that of the stack with no layer, for an unknown cause. So the zero of these shifts is unsure by about that much, and those from the blank were mostly more negative than the measured ones. This layer's mean shift is negative from the blank and positive from the stack with no layer, so the calculation doesn't show which way it moves a threshold.", "threshold_shift_of_all_cells_V": {"mean": -0.15, "standard_error": 0.065, "cells": 123, "mean_from_the_stack_with_no_layer": 0.126}, "r2SCAN": {"vacuum_step_hafnia_less_silica_eV": -0.786, "slab_gap_eV": 1.691, "highest_filled_state_shares": {"O": 0.96, "Si": 0.01, "Hf": 0.02, "Ti": 0.02, "Sn": 0.0}, "lowest_empty_state_shares": {"O": 0.5, "Si": 0.01, "Hf": 0.02, "Ti": 0.11, "Sn": 0.36}, "threshold_shift_V": -0.183, "largest_force_left_eV_per_angstrom": 0.111, "dopants": {"Sn": {"effective_coordination_number": 4.64, "oxygen_bond_angstrom": 2.037, "share_of_its_oxygens_on_Si": 0.1, "share_of_its_oxygens_on_Hf": 0.9}, "Ti": {"effective_coordination_number": 4.28, "oxygen_bond_angstrom": 1.88, "share_of_its_oxygens_on_Si": 0.23, "share_of_its_oxygens_on_Hf": 0.73}}, "Si_O_Si_bridges": 43, "oxygens_on_one_Si": 10, "O_O_bonds": 0}, "structure_from_the_learned_potentials": {"cell_angstrom": [10.5, 10.5, 29.0], "elements": "O O O Si O O Si O O Si Si Si O O Si Si O Si O Si O Si Si Si O O Si O Si O O O Si Si O O Si O O Si O O Si O O O O O O O O O O Si O Si Si O O Si O O O O O O O O Si O O O O Hf Hf O O O O O O O O Hf Hf O O Hf O O O Hf O O O O Hf Hf O O O O Hf O Hf O O O Hf O Hf Hf O O O O O Hf Hf Hf O O O Hf Hf O O Hf O Hf O O O Hf O Hf O O O O Hf O Hf O O O O Ti O O Ti O Sn O Ti Ti O O Sn O Ti O O Ti O O O O", "tags": "011011110011110001000010000011011101011110111101000011001110011110001010212112212221211212111111112222111222212212111221122122111222221121122211111111111111111111111111", "positions_angstrom": [[9.99, 1.163, 5.276], [6.487, 0.256, 11.019], [4.698, 9.95, 12.801], [6.334, 0.602, 7.066], [10.279, 8.2, 9.214], [5.569, 6.281, 16.574], [4.935, 0.343, 14.146], [0.118, 1.081, 11.838], [8.33, 4.993, 7.769], [7.31, 4.896, 9.033], [1.164, 2.9, 8.773], [5.57, 7.371, 9.605], [8.983, 10.429, 10.129], [0.272, 3.64, 9.927], [10.016, 8.405, 7.657], [2.273, 7.023, 6.886], [2.165, 5.665, 5.988], [6.325, 7.546, 15.722], [5.89, 4.426, 8.352], [10.462, 2.546, 6.065], [2.137, 4.033, 8.057], [7.879, 7.685, 5.843], [2.862, 6.427, 9.986], [8.198, 4.75, 6.152], [9.816, 9.944, 7.156], [5.176, 10.099, 6.514], [4.969, 8.501, 6.736], [7.59, 0.715, 6.048], [6.628, 2.853, 10.978], [6.927, 6.533, 9.329], [8.616, 7.689, 7.28], [9.596, 9.339, 16.202], [0.368, 7.706, 10.621], [9.652, 10.316, 11.616], [2.608, 6.528, 8.411], [7.245, 4.34, 10.567], [9.007, 10.452, 5.831], [2.005, 7.682, 10.63], [2.285, 5.086, 10.646], [7.535, 0.536, 9.832], [3.949, 0.256, 10.472], [3.49, 7.952, 6.292], [7.743, 1.165, 13.454], [10.347, 8.826, 11.685], [7.499, 2.135, 9.776], [4.988, 2.658, 10.73], [8.546, 9.016, 5.079], [7.858, 7.129, 15.409], [6.987, 0.029, 8.431], [0.841, 7.789, 6.935], [8.214, 6.169, 5.309], [1.482, 3.083, 5.705], [6.553, 0.485, 14.323], [5.12, 9.939, 11.263], [6.249, 7.796, 5.998], [5.566, 3.624, 6.953], [0.749, 4.751, 11.046], [10.132, 5.807, 19.816], [2.667, 2.215, 11.968], [2.477, 4.132, 6.473], [10.492, 2.224, 7.648], [8.459, 10.405, 12.681], [5.575, 8.482, 10.773], [2.369, 1.988, 9.43], [4.439, 6.366, 10.181], [5.664, 2.043, 7.266], [4.088, 3.887, 6.325], [4.992, 8.235, 8.325], [3.512, 1.833, 10.647], [6.736, 4.058, 5.905], [10.405, 6.168, 10.92], [9.41, 3.754, 5.722], [3.574, 0.478, 21.907], [8.914, 0.338, 19.756], [2.162, 5.734, 22.392], [2.622, 2.317, 20.248], [10.03, 9.059, 19.214], [8.782, 2.236, 23.872], [8.784, 9.232, 23.873], [2.253, 5.674, 20.338], [1.046, 0.485, 22.107], [6.298, 3.986, 22.107], [0.725, 9.236, 23.919], [6.21, 5.682, 18.452], [10.078, 0.484, 23.499], [2.808, 6.417, 13.694], [2.438, 4.403, 18.178], [2.163, 9.234, 22.392], [4.418, 1.871, 13.971], [8.783, 5.736, 23.874], [2.22, 9.192, 20.35], [10.102, 3.247, 16.351], [4.672, 8.544, 19.016], [8.457, 2.247, 17.009], [7.576, 5.709, 20.289], [0.924, 3.061, 14.685], [3.265, 7.48, 19.74], [2.332, 0.445, 15.916], [8.826, 7.479, 21.914], [3.532, 9.232, 23.865], [8.826, 0.48, 21.916], [0.724, 2.235, 23.92], [0.565, 8.62, 17.4], [7.617, 9.248, 20.278], [1.452, 5.039, 14.454], [6.298, 0.487, 22.106], [3.573, 3.982, 21.909], [1.045, 3.984, 22.104], [4.826, 7.484, 23.494], [1.879, 7.202, 18.238], [7.414, 9.236, 22.4], [2.161, 2.236, 22.391], [5.529, 0.745, 18.545], [5.972, 2.235, 23.92], [4.658, 5.944, 19.669], [0.172, 1.156, 19.635], [7.916, 2.221, 20.052], [4.825, 0.484, 23.492], [10.078, 3.984, 23.498], [8.908, 4.127, 19.723], [5.808, 2.868, 16.324], [1.048, 7.484, 22.106], [6.299, 7.486, 22.109], [3.57, 4.098, 19.747], [4.826, 3.984, 23.493], [5.973, 5.734, 23.921], [5.344, 3.667, 18.915], [6.628, 2.306, 18.019], [8.868, 1.557, 14.549], [7.413, 2.236, 22.399], [3.531, 2.233, 23.862], [3.533, 5.736, 23.864], [0.726, 5.733, 23.918], [10.078, 7.484, 23.498], [0.221, 1.209, 16.463], [8.864, 7.428, 19.64], [3.575, 7.48, 21.907], [3.146, 2.146, 16.379], [7.256, 7.464, 18.439], [8.823, 3.983, 21.916], [7.413, 5.735, 22.401], [5.972, 9.237, 23.92], [1.994, 0.534, 19.613], [1.726, 8.797, 15.759], [1.957, 10.236, 17.834], [4.071, 10.183, 15.311], [0.193, 6.715, 14.402], [4.365, 3.101, 15.33], [8.94, 4.607, 15.408], [6.251, 8.977, 16.426], [9.405, 6.286, 15.723], [7.991, 0.124, 17.967], [1.669, 8.288, 13.793], [0.739, 4.187, 12.546], [1.189, 1.992, 13.034], [0.998, 5.436, 18.323], [9.839, 6.927, 17.543], [5.435, 7.463, 14.377], [6.286, 9.411, 18.347], [0.687, 5.136, 16.386], [9.049, 0.551, 16.205], [7.215, 2.368, 12.438], [7.681, 4.346, 18.174], [4.436, 5.907, 14.624], [1.61, 0.578, 14.019], [5.23, 4.51, 14.06], [3.192, 4.689, 15.484], [10.358, 3.768, 18.351]]}, "structure_after_r2SCAN": {"cell_angstrom": [10.5, 10.5, 29.0], "elements": "O O O Si O O Si O O Si Si Si O O Si Si O Si O Si O Si Si Si O O Si O Si O O O Si Si O O Si O O Si O O Si O O O O O O O O O O Si O Si Si O O Si O O O O O O O O Si O O O O Hf Hf O O O O O O O O Hf Hf O O Hf O O O Hf O O O O Hf Hf O O O O Hf O Hf O O O Hf O Hf Hf O O O O O Hf Hf Hf O O O Hf Hf O O Hf O Hf O O O Hf O Hf O O O O Hf O Hf O O O O Ti O O Ti O Sn O Ti Ti O O Sn O Ti O O Ti O O O O", "tags": "011011110011110001000010000011011101011110111101000011001110011110001010212112212221211212111111112222111222212212111221122122111222221121122211111111111111111111111111", "positions_angstrom": [[9.99, 1.163, 5.276], [6.492, 0.189, 11.033], [4.555, 9.968, 12.721], [6.334, 0.602, 7.066], [10.325, 8.262, 9.235], [5.456, 6.408, 16.45], [4.881, 0.357, 14.052], [0.064, 1.148, 11.794], [8.33, 4.993, 7.769], [7.31, 4.896, 9.033], [1.153, 2.907, 8.75], [5.582, 7.353, 9.588], [8.98, 10.329, 10.157], [0.255, 3.678, 9.879], [10.016, 8.405, 7.657], [2.273, 7.023, 6.886], [2.165, 5.665, 5.988], [6.28, 7.668, 15.663], [5.89, 4.426, 8.352], [10.462, 2.546, 6.065], [2.137, 4.033, 8.057], [7.879, 7.685, 5.843], [2.903, 6.406, 9.97], [8.198, 4.75, 6.152], [9.816, 9.944, 7.156], [5.176, 10.099, 6.514], [4.969, 8.501, 6.736], [7.59, 0.715, 6.048], [6.64, 2.829, 10.957], [6.951, 6.532, 9.333], [8.616, 7.689, 7.28], [9.633, 9.43, 16.133], [0.466, 7.738, 10.601], [9.678, 10.317, 11.621], [2.608, 6.528, 8.411], [7.26, 4.31, 10.552], [9.007, 10.452, 5.831], [2.093, 7.689, 10.639], [2.296, 5.083, 10.643], [7.539, 0.482, 9.844], [3.967, 0.243, 10.362], [3.49, 7.952, 6.292], [7.711, 1.098, 13.406], [10.587, 8.886, 11.776], [7.542, 2.08, 9.803], [4.994, 2.631, 10.705], [8.546, 9.016, 5.079], [7.805, 7.166, 15.428], [6.987, 0.029, 8.431], [0.841, 7.789, 6.935], [8.214, 6.169, 5.309], [1.482, 3.083, 5.705], [6.498, 0.393, 14.199], [5.089, 9.912, 11.215], [6.249, 7.796, 5.998], [5.566, 3.624, 6.953], [0.739, 4.776, 10.99], [10.045, 5.943, 19.747], [2.662, 2.117, 11.946], [2.477, 4.132, 6.473], [10.492, 2.224, 7.648], [8.501, 10.328, 12.695], [5.532, 8.439, 10.779], [2.347, 1.991, 9.426], [4.476, 6.304, 10.143], [5.664, 2.043, 7.266], [4.088, 3.887, 6.325], [4.992, 8.235, 8.325], [3.526, 1.808, 10.59], [6.736, 4.058, 5.905], [10.442, 6.223, 10.884], [9.41, 3.754, 5.722], [3.475, 0.59, 21.803], [8.846, 0.484, 19.683], [2.062, 5.847, 22.288], [2.548, 2.442, 20.134], [9.95, 9.139, 19.165], [8.683, 2.348, 23.767], [8.685, 9.344, 23.768], [2.143, 5.759, 20.175], [0.947, 0.597, 22.002], [6.198, 4.098, 22.003], [0.625, 9.348, 23.814], [6.146, 5.796, 18.367], [9.979, 0.596, 23.395], [2.613, 6.854, 13.67], [2.415, 4.484, 18.055], [2.063, 9.347, 22.288], [4.469, 1.92, 13.824], [8.684, 5.848, 23.77], [2.126, 9.27, 20.24], [10.142, 3.34, 16.297], [4.617, 8.682, 18.916], [8.489, 2.39, 16.918], [7.48, 5.809, 20.175], [0.999, 2.982, 14.537], [3.239, 7.606, 19.661], [2.279, 0.561, 15.896], [8.726, 7.591, 21.81], [3.433, 9.344, 23.761], [8.727, 0.592, 21.811], [0.625, 2.348, 23.815], [0.512, 8.709, 17.442], [7.515, 9.374, 20.155], [1.36, 5.14, 14.312], [6.199, 0.599, 22.002], [3.474, 4.094, 21.804], [0.946, 4.097, 22.0], [4.726, 7.597, 23.389], [1.866, 7.314, 18.143], [7.315, 9.348, 22.295], [2.061, 2.348, 22.287], [5.535, 0.88, 18.425], [5.873, 2.347, 23.816], [4.594, 6.041, 19.587], [0.11, 1.252, 19.488], [7.862, 2.349, 19.904], [4.726, 0.596, 23.388], [9.979, 4.096, 23.394], [8.842, 4.258, 19.622], [5.806, 2.939, 16.139], [0.948, 7.596, 22.001], [6.2, 7.598, 22.004], [3.53, 4.192, 19.643], [4.726, 4.096, 23.388], [5.873, 5.846, 23.816], [5.289, 3.785, 18.748], [6.609, 2.443, 17.885], [8.806, 1.527, 14.507], [7.313, 2.348, 22.294], [3.432, 2.345, 23.758], [3.434, 5.848, 23.759], [0.626, 5.846, 23.814], [9.979, 7.596, 23.394], [0.239, 1.319, 16.362], [8.755, 7.538, 19.62], [3.476, 7.592, 21.803], [3.148, 2.267, 16.175], [7.206, 7.57, 18.339], [8.724, 4.095, 21.811], [7.314, 5.848, 22.296], [5.873, 9.349, 23.816], [1.939, 0.642, 19.587], [1.721, 8.872, 15.77], [1.959, 10.378, 17.775], [3.987, 10.274, 15.231], [0.093, 6.948, 14.23], [4.382, 3.191, 15.131], [9.093, 4.678, 15.159], [6.208, 9.096, 16.357], [9.39, 6.381, 15.638], [7.985, 0.235, 17.859], [1.425, 8.488, 13.907], [0.702, 4.224, 12.488], [1.214, 1.901, 13.005], [1.012, 5.562, 18.344], [9.869, 6.992, 17.417], [5.46, 7.618, 14.262], [6.258, 9.531, 18.281], [0.725, 5.242, 16.216], [9.04, 0.628, 16.174], [7.215, 2.319, 12.411], [7.636, 4.484, 18.051], [4.436, 6.1, 14.507], [1.5, 0.157, 13.835], [5.27, 4.741, 13.939], [3.126, 4.772, 15.108], [10.326, 3.94, 18.254]]}, "run_times": ["melt and quench of 2 cells with the learned potential PET-MAD, 64 runs (168 atoms): 2,200 to 5,316 s each on 4 vCPUs (AMD EPYC, Intel Xeon).", "r²SCAN relaxation, 128 runs (168 atoms): 105 to 1,274 s each on 16 vCPUs (AMD EPYC, Intel Xeon).", "HSE06 single point, 4 runs (168 atoms): 670 to 1,073 s each on 16 vCPUs (AMD EPYC, Intel Xeon)."]}